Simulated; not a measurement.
{"formula": "CaMnF5", "space_group": "C2/c", "property": "effective masses", "method": {"name": "r²SCAN+U without spin–orbit coupling or phonons, as the bare bands' conductivity masses, averaged over each edge's carriers at 300 K", "program": "The DFT code and BoltzTraP2 26.3.1"}, "notes": ["A carrier's mass is the harmonic mean over directions.", "The distance to the next band is the least at one k-point, among the states within 0.1 eV of the edge.", "The moments are held in their order, which a real crystal may have lost at 300 K. Another order, even of nearly the same energy, can halve or double a heavy mass.", "Values are capped at 50 mₑ. A heavier mass is only rough, and the interpolation's noise can make it far too light.", "These masses can depend strongly on the U, and with the same U two codes differed by a quarter in one of our tests. Real carriers in such a crystal may hop as small polarons, which are left out.", "Coordinates of k are in the reciprocal axes of the conventional cell.", "The remaining notes are on the crystal's structure and ground state.", "In our tests on five chlorides and bromides, the gap in r²SCAN with a U was up to 1.5 eV too narrow. We have tested no fluoride, whose gap may be several eV too narrow.", "r²SCAN+U can choose the wrong magnetic order, or give one to a crystal that really has none."], "caution": "Some of these results are doubtful; see the notes after them.", "values": {"electron_mass_mₑ": 7.4, "electron_masses_by_direction_mₑ": {"along b": 2.7, "at 12° from a": 42, "at 12° from the normal to the ab plane": "over 50"}, "electron_density_of_states_mass_mₑ": 9.6, "effective_density_of_conduction_states_at_300_K_per_cm3": 7.4e+20, "conduction_bottom_at": "zone-boundary point k = (1, 0, 0)", "distance_to_the_next_conduction_band_of_its_spin_eV": 2.04, "hole_mass_mₑ": 4.1, "hole_masses_by_direction_mₑ": {"along c": 1.9, "along b": 4.7, "normal to the bc plane": "over 50"}, "hole_density_of_states_mass_mₑ": 8.3, "effective_density_of_valence_states_at_300_K_per_cm3": 6e+20, "valence_top_at": "zone-boundary point k = (0.5, 0.5, −0.5)", "distance_to_the_next_valence_band_of_its_spin_eV": 1.52}, "structure": {"cell": {"a": 9.009, "b": 6.376, "c": 7.877, "beta": 116.19}, "sites": [["Ca", "4e", 0, 0.4552, 0.25], ["Mn", "4a", 0, 0, 0], ["F", "4e", 0, 0.0946, 0.25], ["F", "8f", 0.0104, 0.2971, 0.9682], ["F", "8f", 0.2253, 0.0163, 0.6167]], "relaxed_in": "r²SCAN+U (U = 1.7 eV on Mn)", "starting_structure": "a calculated one from the Materials Project"}, "ground_state": {"method": "r²SCAN+U", "program": "dft", "energy_above_hull_meV_per_atom": 0, "magnetic_order": "antiferromagnetic"}, "notes_on_the_results": {"notes": ["Electrons, whose edge lies at the zone-boundary point k = (1, 0, 0): 2.67 mₑ along b, 41.7 at 12° from a and 110 at 12° from the normal to the ab plane, with a harmonic mean of 7.37. Their density-of-states mass, with all bands and valleys, is 9.56 mₑ. At the edge's own wavevector, the next band of its spin lies 2.19 eV higher. Among the states within 0.1 eV of the edge, that vertical distance falls to about 2.04 eV.", "Holes, whose edge lies at the zone-boundary point k = (0.5, 0.5, −0.5): 1.93 mₑ along c, 4.72 along b and 760 normal to the bc plane, with a harmonic mean of 4.09. Their density-of-states mass, with all bands and valleys, is 8.25 mₑ. At the edge's own wavevector, the next band of its spin lies 1.64 eV lower. Among the states within 0.1 eV of the edge, that vertical distance falls to about 1.52 eV.", "The gap of these bands, 2.05 eV, is well under HSE06's, 3.86, but HSE06 can overstate the gaps of such compounds, so either may be the nearer."], "on_the_method": {"known_error": "We have no test on magnets or on bands as narrow as its electrons' and holes', whose masses depend strongly on the functional and the U, and whose real carriers often hop as small polarons."}}, "run_times": {"this_property": ["r²SCAN+U single point with band energies, 5 runs (14 atoms, 192 k-points, spin-polarised): from 30 s (bands at 299 k-points) to 48 s (bands at 320 k-points) on 16 vCPUs (AMD EPYC), summing to 3.0 min.", "BoltzTraP2, band interpolation and Boltzmann transport (14 atoms, 4 bands, 660 irreducible k-points): 9 s on 4 vCPUs (Intel Xeon).", "Together these used 49 vCPU-minutes."]}}